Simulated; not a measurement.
{"formula": "Mg4Ag2Au", "space_group": "R-3m", "property": "electric field gradients and quadrupole couplings", "method": {"name": "r²SCAN", "program": "dft", "known_error": "In our tests on 74 crystals, 83 quadrupole couplings of various elements lay typically 10% from the measured ones, and within 25% four times in five, though small ones can be far off."}, "notes": ["Spin–orbit coupling is left out, which can move the gradients at and beside Au. In our tests it moved some heavy elements' by next to nothing, and Bi's in Bi₂Se₃ by over half."], "caution": "Some of these results are doubtful; see the notes after them.", "structure": {"cell": {"a": 4.623, "c": 22.241}, "sites": [["Mg", "6c", 0, 0, 0.1272], ["Mg", "6c", 0, 0, 0.3774], ["Ag", "6c", 0, 0, 0.2524], ["Au", "3a", 0, 0, 0]], "relaxed_in": "r²SCAN", "starting_structure": "a calculated one from the Alexandria database"}, "values": {"sites": null}, "ground_state": {"method": "r²SCAN", "program": "dft", "energy_above_hull_meV_per_atom": 75, "magnetic_order": "none"}, "notes_on_the_results": {"notes": ["The gradients are for atoms at rest. Vzz is the tensor's principal value of largest size, in 10²¹ V/m², and η its asymmetry. C_Q is the size of eQVzz/h, for ¹⁹⁷Au, which has spin 3/2 and Q = +547 mb (Stone, IAEA, INDC(NDS)-0833, 2021). A site's number counts its element's sites in the structure's order. None is given as a value, since a gradient at Au didn't settle.", "The gradient at Au didn't settle, since its Vzz of about −0.46 changes by 0.17 on a coarser mesh of k-points.", "Vzz at other sites: Mg1 −1.52, Mg2 +1.54, Ag −1.21.", "At another element's site that isn't called unsure, a coarser mesh of k-points may change the gradient by up to a quarter, or by 0.04 × 10²¹ V/m² where it is small."]}, "run_times": {"this_property": ["r²SCAN single point with electric field gradients (7 atoms, 2,916 k-points, 800 eV cutoff): 29 s on 16 vCPUs (AMD EPYC).", "r²SCAN single point with electric field gradients (7 atoms, 1,372 k-points, 800 eV cutoff): 40 s on 4 vCPUs (AMD EPYC).", "Together these used 10 vCPU-minutes."]}}